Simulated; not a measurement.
{"step": "Hf(NH3)Br* → Hf(NH2)Br* + H*", "face": "HfN(100)", "about": "Part of a network of reactions for the thermal atomic layer deposition of HfN on itself. The slab was cut from the crystal at rev-vdW-DF2's lattice (a = 4.529 Å), and is 6.9 Å thick, with its lowest 50% of atoms held and Hf and N outermost. In rev-vdW-DF2 it had the lowest surface energy of 6 endings with the film's own formula, of 6 low-index faces that aren't polar, each in its smallest cell. In rev-vdW-DF2's tests of this slab with Cl, CO and an adatom, a finer k-mesh than the energies' moved an energy of adsorption by up to 0.02 eV (1.1%), a wider cell (where the site was the same) by 0.01 eV (0.6%), and more held layers by 0.07 eV (3.0%), where the percentages are of those energies' mean size. Its low work function can bring the program's warning of density in the vacuum, but 7.5 Å more vacuum moved the energies of NH₃, NH₂ and Br by at most 0.001 eV (0.1% of their binding). Vibrations are taken on a rigid slab, so by the reduced mass the stretch of a bond to one of its N, other than H's, can be a quarter or more too low.", "method": "Plane-wave PAW DFT in our DFT code. rev-vdW-DF2 made the structures and vibrations, from starts that learned potentials proposed, and r²SCAN+rVV10, optB88-vdW and RPBE are single points on those structures. optB88-vdW is close kin to rev-vdW-DF2, so their agreement shows little, and RPBE has no dispersion, so it binds large fragments too weakly. A star marks what is adsorbed. Each fragment is alone in its cell on a clean face, where a film that grows is crowded and rough. Energies are electronic, with no zero-point energy unless they say so. The slab is Hf40N40, with its lowest 40 atoms held, in a cell of 1.03 nm² by 25 Å, with a dipole correction. Its k-mesh is 2×2 shifted for structures and 3×3 for energies, which are extrapolated from a Gaussian smearing of 0.2 eV. Each energy had a search for lower electronic states. rev-vdW-DF2's also tested for a magnet, and the other methods have spin only where it found one. Wavenumbers are with the slab held still, so by the reduced mass the stretch of a bond to one of its atoms is too low, by up to about half where that atom is much the lighter. Reactants and products are each at their lowest found, and apart, from runs that aren't among those timed here. Atoms count as bonded within 1.22 times the sum of their covalent radii plus 0.1 Å, and hollows of different stacking aren't told apart.", "search": "The learned potential PET-MAD began 18 scans and 40 guesses with the bonds half made, and refined the lowest, which it also tried at 24 other places. Another learned potential climbed from 32 copies of the lowest tops. DFT tried 1 of the lowest paths, and a lower one may exist. Moves between sites and conformers are taken to be faster than the step. One calculator jumped between all these structures, which is the likely cause of any warning on its trajectory's energy.", "known_errors": ["Against 15 barriers of small molecules on Ru, Rh, Ir and NiAl, derived from measurements (three are those of functionals that match molecular beams, one of them RPBE), the mean absolute error was 0.41 eV (46% of the mean size) in rev-vdW-DF2, 0.50 (55%) in r²SCAN+rVV10, 0.35 (39%) in optB88-vdW and 0.16 (18%) in RPBE. On average rev-vdW-DF2 put the 7 from the gas 0.56 eV (77%) too low, the 5 splittings on the surface 0.29 eV (31%) too low and the 3 recombinations 0.28 eV (22%) too high. In rev-vdW-DF2, 29 differences between them of over 0.2 eV (0.87 on average) were 58% off, and 86% had the right sign. So rev-vdW-DF2 missed our pass mark (0.2 eV and 25%, with differences under 50% off and 85% right in sign). RPBE met it. Trends between faces are barely tested. No measured case had a halogen, a precursor or a large ligand, or was on Mo or a silicide.", "In all 26 whole reactions that were checked against tabulated enthalpies (of metal halides, carbonyls and RuO₄), all four methods put the way from the gaseous precursor to the film too far uphill, by a mean 1.6 to 1.9 eV a molecule (47% to 57% of the mean size). Their spread doesn't show this error, and how it's shared among the steps is unknown.", "A random 162 steps were searched again on PET-MAD alone, about three times as hard and from another seed. In rev-vdW-DF2 its top was over 0.1 eV lower (about 14% of a typical barrier) in 24, and that much higher in 11. Only 10 of the lower ones were converged saddles that lead to the products, and those were at most 0.5 eV lower.", "As a test of the program alone, VASP made r²SCAN+rVV10 single points on the same structures for 1099 steps of smaller fragments without spin. Its barriers differed from our DFT code's by a mean 0.004 eV (0.6% of their mean size), and by at most 0.03."], "outcome": "The top is a saddle that was converged on DFT's forces, with a negative curvature along its mode. DFT relaxations from its two sides gave the structures before and after it. Those could stop at 0.05 eV/Å, so either may be a shelf and no true minimum.", "top_above_the_reactants_eV": {"rev-vdW-DF2": 0.34, "r²SCAN+rVV10": 0.42, "optB88-vdW": 0.34, "RPBE": 0.43, "range": "0.09 eV, 24% of their mean size (0.08 eV without RPBE)"}, "reaction_energy_eV": {"rev-vdW-DF2": -1.8, "r²SCAN+rVV10": -1.98, "optB88-vdW": -1.93, "RPBE": -1.58, "range": "0.40 eV, 22% of their mean size (0.18 eV without RPBE)", "signs": "agree"}, "rates": {"about": "By transition-state theory, at kT/h over the highest in free energy of the top and the two sides, with no tunnelling, diffusion or count of equivalent paths. Where two fragments meet, a constant is per site, and is to be multiplied by both coverages. The adsorbate's atoms vibrate harmonically on a rigid slab, with imaginary modes and those under 50 cm⁻¹ raised to that, which understates the entropy of what is loosely bound.", "°C": [200, 300, 400], "forward": {"rev-vdW-DF2_zero_point_change_to_the_top_eV": -0.18, "rev-vdW-DF2_prefactor_over_the_top_at_300_°C_per_s": "9.7e+11", "log10_rate_constant_per_s": {"rev-vdW-DF2": [10.3, 10.6, 10.8], "r²SCAN+rVV10": [9.5, 10.0, 10.3], "optB88-vdW": [10.3, 10.6, 10.8], "RPBE": [9.3, 9.8, 10.2], "range": [1.0, 0.8, 0.6], "range_without_RPBE": [0.8, 0.6, 0.5]}}, "backward": {"rev-vdW-DF2_zero_point_change_to_the_top_eV": -0.02, "rev-vdW-DF2_prefactor_over_the_top_at_300_°C_per_s": "3.5e+13", "log10_rate_constant_per_s": {"rev-vdW-DF2": [-9.2, -5.2, -2.3], "r²SCAN+rVV10": [-11.8, -7.3, -4.2], "optB88-vdW": [-10.6, -6.3, -3.3], "RPBE": [-7.8, -4.0, -1.4], "range": [4.0, 3.3, 2.8], "range_without_RPBE": [2.6, 2.1, 1.9]}}}, "in_rev-vdW-DF2": {"apart": {"Hf(NH3)Br*": "Hf to 4 Hf and 1 N; Br to 1 Hf", "Hf(NH2)Br*": "Hf to 4 Hf and 1 N; Br to 1 Hf; N to 1 Hf", "H*": "H to 1 Hf"}, "along_the_path": {"before": {"eV_against_the_top_on_the_structures_mesh": -0.29, "parting_N3–H6_Å": 1.03, "bonded": "Hf to 4 Hf and 1 N; Br to 1 Hf"}, "top": {"eV_against_the_top_on_the_structures_mesh": 0.0, "parting_N3–H6_Å": 1.28, "bonded": "Hf to 4 Hf and 1 N; Br to 1 Hf"}, "after": {"eV_against_the_top_on_the_structures_mesh": -1.79, "parting_N3–H6_Å": 2.55, "bonded": "Hf to 4 Hf and 1 N; Br to 1 Hf; H to 1 Hf"}}, "at_the_top": {"bonds_to_the_slab_Å": {"Hf1–N(s)": [2.16], "Hf1–Hf(s)": [3.06, 3.15, 3.16, 3.27], "Br2–Hf(s)": [2.8]}, "own_bonds_Å": {"Hf1–Br2": 2.66, "Hf1–N3": 2.18, "N3–H4": 1.02, "N3–H5": 1.02, "Hf1–H6": 2.1, "N3–H6": 1.28}, "bader_charge_e": -0.13, "bader_charges_e": {"Hf1": 1.02, "Br2": -0.7, "N3": -1.16, "H4": 0.37, "H5": 0.37, "H6": -0.02}, "work_function_eV": {"clean": 2.87, "with_it": 2.93}, "d_band_centre_of_the_bonded_atoms_when_clean_eV": 1.44, "largest_move_of_a_slab_atom_Å": 0.12, "wavenumbers_cm-1": "1178i 41 44 67 93 109 136 154 170 275 402 457 734 1094 1354 1502 3351 3452", "structure_Å": "Hf1 0.00 0.00 2.12; Br2 -2.31 1.16 2.74; N3 1.36 -0.70 3.67; H4 1.31 -1.62 4.12; H5 2.08 -0.14 4.13; H6 1.84 -0.93 2.51; Hf(s) 0.92 2.13 -0.03; Hf(s) 1.96 -0.97 -0.03; Hf(s) -2.18 1.10 -0.05; Hf(s) -1.15 -2.00 -0.03; N(s) -0.12 0.07 -0.04"}}, "run_times": ["a search for a fragment's poses with the learned potential PET-MAD (86 atoms): 510 s on 16 vCPUs (AMD EPYC).", "a search for a step's saddles with the learned potential PET-MAD (86 atoms): 1,127 s on 16 vCPUs (Intel Xeon).", "rev-vdW-DF2 search for a saddle and its ends in our DFT code, with the learned potential PET-MAD choosing the steps (86 atoms): 886 s on 16 vCPUs (Intel Xeon).", "rev-vdW-DF2 relaxation of a slab in our DFT code (80 atoms): 41 s on 16 vCPUs (AMD EPYC).", "rev-vdW-DF2 single point on a slab in our DFT code, with a search for lower electronic states, 3 runs (80 to 86 atoms): 50 to 825 s each on 16 vCPUs (AMD EPYC, Intel Xeon).", "r²SCAN+rVV10 single point on a slab in our DFT code, with a search for lower electronic states, 2 runs (80 to 86 atoms): 185 to 456 s each on 16 vCPUs (AMD EPYC, Intel Xeon).", "optB88-vdW single point on a slab in our DFT code, with a search for lower electronic states, 2 runs (80 to 86 atoms): 68 to 74 s each on 16 vCPUs (AMD EPYC).", "RPBE single point on a slab in our DFT code, with a search for lower electronic states, 2 runs (80 to 86 atoms): 60 to 114 s each on 16 vCPUs (AMD EPYC, Intel Xeon).", "searches for saddles and their ends with a learned potential, and not DFT (86 atoms): 15 s on one shared H100.", "rev-vdW-DF2 force constants of an adsorbate by finite differences in our DFT code (86 atoms): 727 s on 16 vCPUs (AMD EPYC)."]}